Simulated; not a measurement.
{"formula": "MoTe2", "space_group": "R3m", "property": "Raman spectrum", "method": {"name": "harmonic modes at Γ, from force constants by displacements in r²SCAN+rVV10, and Born charges and Raman tensors by perturbation theory in r²SCAN, with Placzek's formula for a powder's areas at 532 nm and 300 K, off resonance", "program": "The DFT code, with our own scripts for the modes, their symmetries and their areas", "known_error": "In our tests on 40 insulators, half of 110 measured Raman lines were met within 1.4%, and nine in ten within 7%; the line of largest area was the one that is measured strongest in 8 of 10 crystals (whose spectra we took from memory), and no efficiency was set against a measured one."}, "notes": ["Strongest means of largest area. Widths aren't calculated, and a narrow line may stand taller.", "Only a few kinds of bond are examined in naming a mode's motion, so it may also stretch others.", "Polar modes are given at their transverse frequencies, with only the Raman area that is scattered within about 15 cm⁻¹ of those. Their longitudinal and oblique waves scatter at other frequencies, and are left out of the lines, the total and the shares.", "The values leave out spin–orbit coupling.", "The remaining notes are on the crystal's structure and ground state.", "Without spin–orbit coupling, a narrow gap in r²SCAN+rVV10 of a compound of Sb, Te, Hg or Tl can be too wide as well as too narrow."], "caution": "Some of these results are doubtful; see the notes after them.", "values": {"lines_allowed_by_symmetry": 4, "strongest_line_cm-1": 178, "strongest_line_percent_of_area": 94, "strongest_line_efficiency_1e-9_per_cm_per_sr": 9100, "total_efficiency_1e-9_per_cm_per_sr": 9800, "lines": [{"frequency_cm-1": 120, "symmetry": "E", "area_percent_of_strongest": 4, "kinetic_energy_and_motion": "Te 100%"}, {"frequency_cm-1": 178, "symmetry": "A1", "area_percent_of_strongest": 100, "kinetic_energy_and_motion": "Te 100%"}, {"frequency_cm-1": 238, "symmetry": "E", "area_percent_of_strongest": 2, "kinetic_energy_and_motion": "Mo 73%, Te 27%; stretches Mo–Te"}, {"frequency_cm-1": 289, "symmetry": "A1", "area_percent_of_strongest": "<1", "kinetic_energy_and_motion": "Mo 73%, Te 27%; stretches Mo–Te"}], "optical_modes_by_where_symmetry_allows_them": {"Raman and infrared": "2A1 + 2E"}, "mean_electronic_permittivity": 15.49}, "measured": ["Measured on MoTe2 (2H, P63/mmc): electronic permittivity 8.4 (along c, from reflectance at 1.6 um, at liquid-nitrogen temperature).", "Measured on MoTe2 (2H, P63/mmc): electronic permittivity 8.4 (along c, 77 K, derived from reflectance at 1.6 um, liquid-nitrogen temperature).", "Measured on MoTe2 (2H, P63/mmc): electronic permittivity 20.3 (in the basal plane, infrared reflectivity)."], "structure": {"cell": {"a": 3.546, "c": 21.336}, "sites": [["Mo", "3a", 0, 0, 0], ["Te", "3a", 0, 0, 0.2494], ["Te", "3a", 0, 0, 0.4174]], "relaxed_in": "r²SCAN+rVV10", "starting_structure": "a calculated one from the Alexandria database"}, "ground_state": {"method": "r²SCAN+rVV10", "program": "dft", "energy_above_hull_meV_per_atom": 0, "magnetic_order": "none"}, "notes_on_the_results": {"notes": ["In the vibration at 178 cm⁻¹, with the largest move of an atom taken as 0.1 Å, the first-order changes of length include +0.06 to +0.07 Å for Mo–Te (2.72 Å long).", "For the three strongest lines, the sites with at least 15% of the kinetic energy are: Te2 (50%) and Te1 (50%) in the A1 line at 178 cm⁻¹; Te2 (50%) and Te1 (50%) in the E line at 120 cm⁻¹; Mo (73%) in the E line at 238 cm⁻¹. An element's sites are numbered in the structure's order.", "With a least direct gap of only 1.15 eV in r²SCAN+rVV10, the Raman strengths are rough, and in our test a gap of 1.2 eV gave ZnO the wrong strongest line. They grow fast as a gap narrows, so any error in the gap shows in them, and a laser of 2.33 eV that is near the real gap, or above it, gives other strengths, by resonance.", "A separate calculation of its harmonic spectrum, by frozen waves, found no imaginary mode at its own wavevectors."]}, "run_times": {"this_property": ["r²SCAN+rVV10 finite-difference Γ-point phonons with their ground state (3 atoms, 338 k-points): 15 s on 16 vCPUs (AMD EPYC).", "r²SCAN DFPT permittivity and Born charges with their ground state (3 atoms, 338 k-points, further k-points of its own for the field's response): 20 s on 4 vCPUs (AMD EPYC).", "r²SCAN DFPT Raman tensors and χ⁽²⁾ with their ground state (3 atoms, 7×7×7 k-mesh, 13×13×13 k-mesh for the density and further k-points of its own for the field's response): 60 s on 16 vCPUs (AMD EPYC).", "Together these used 21 vCPU-minutes."]}}